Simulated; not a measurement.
{"material": "I4/mmm Hf₃Te₂(001) on P6₄22 TaSi₂(10-10)", "family": "joints between two conductors", "design": {"substrate": "TaSi2", "film": "Hf3Te2", "fit": 1}, "method": "One abrupt interface between two stoichiometric slabs in vacuum, at 0 K, with the film strained to the substrate. Indices are on the axes of each space group's standard setting. Each crystal was relaxed beforehand in r²SCAN+rVV10 in VASP. The learned potential PET-MAD ranked its faces and endings, and with D3 chose the arrangement, and but for magnetic metals and some other magnets set the film's thinning and inner displacements and each slab's far face, which DFT holds as they are. r²SCAN+rVV10 in our DFT code (PAW, 480 eV, dipole correction) relaxed up to 6 Å on each side of the interface, and the same atoms of each slab alone, for up to three pairs of endings. The values are those of the pair with the highest work of separation less the cost of its two cuts, which is the potential's less what the bare slabs gain in DFT.", "check_against_measurements": {"summary": "The works were compared with published values for 30 pairs. The 6 pairs of solid elements, whose values rest on estimated surface energies, were 0.27 J/m² off (root mean square), but the 24 of a metal on a carbide, nitride or boride, mostly measured as liquid drops and then raised by 28% (the median by which the solid metals' calculated surface energies exceed their liquids' measured surface tensions), were 1.3 J/m² too high on average, and their differences hardly beat predicting none (1.15 against 1.26 J/m²). The work functions of 41 faces, nearly all of elements, were 0.31 eV off, and 0.11 eV too low on average. Works between other compounds, and the distance, are unchecked. About a fifth of the library was added after this comparison: most of its magnets, ordered alloys and semimetals, every crystal of over 24 atoms, and those with Pr, Nd or a noble gas.", "properties": {"work of separation": {"bar": "missed, with an error in a change of 1.18 J/m², against a bar of 0.45 and 1.44 for predicting no change", "least_change_taken_as_resolved": "1.45 J/m²"}, "contact potential": {"bar": "missed, with an error in a change of 0.41 eV, against a bar of 0.30 and 0.82 for predicting no change", "least_change_taken_as_resolved": "0.45 eV"}}}, "warnings": ["Nothing tests how far the two crystals would react in time, or whether this interface could be grown. Other faces, endings or oxygen contents can give very different values."], "substrate": {"formula": "TaSi2", "space_group": "P6_422", "lattice_lengths_A": [4.767, 4.767, 6.553], "face": "(10-10)", "cells_in_the_ending": 1, "outer_planes_before_relaxing": "Ta, Si₂ at 0.7 Å, Si at 1.3 Å, Ta₂ at 2.1 Å", "on_the_relaxed_bare_face": "each element's outermost atom lies at a depth of 0.0 Å for Ta and 0.3 Å for Si", "bare_work_function_eV": 3.84}, "film": {"formula": "Hf3Te2", "space_group": "I4/mmm", "lattice_lengths_A": [3.68, 3.68, 18.276], "face": "(001)", "cells_in_the_ending": 1, "outer_planes_before_relaxing": "Te, Hf at 1.3 Å", "on_the_relaxed_bare_face": "each element's outermost atom lies at a depth of 0.0 Å for Te and 1.3 Å for Hf", "note": "The lattice lengths are the unstrained crystal's, and the bare levels the strained film's.", "bare_work_function_eV": 4.1}, "fit": "9 cells of Hf₃Te₂(001) on 4 of TaSi₂(10-10), with [1-20] along [1-21-3], in 124.9 Å² and 198 atoms; the film is strained by +4.1% and −1.6% in the plane and −0.4% along its normal", "values": {"work_of_separation_J_per_m2": 1.09, "shortest_distance_across_A": 2.75, "contact_potential_eV": 0.26}, "standard_errors": {}, "definitions": {"work_of_separation_J_per_m2": "The energy to part the interface into two relaxed slabs, with the film still strained.", "shortest_distance_across_A": "The shortest distance between an atom of the substrate and one of the film.", "contact_potential_eV": "The film's work function less the substrate's, on the bare faces that join."}, "search": ["the learned potential PET-MAD, with D3's dispersion, relaxed 32 placings of 2 pairs of endings, and has a work of separation of 1.34 J/m² for this one", "TaSi₂ ends, before relaxing and in one cell of its face, in Ta, Si₂ at 0.7 Å, Si at 1.3 Å, Ta₂ at 2.1 Å", "Hf₃Te₂ ends, before relaxing and in one cell of its face, in Te, Hf at 1.3 Å"], "other_endings": ["in the same DFT with TaSi₂ ending in Si₂, Si at 0.7 Å, Ta₂ at 1.4 Å, Si at 2.2 Å, which ranks 0.47 J/m² behind: contact potential −0.39 eV and work of separation 0.62 J/m², with a bare work function of 4.49 eV for TaSi₂ and Te–Si nearest across (its joined cell's furthest atom, of Si, moved 0.42 Å)"], "bonding": "shortest distance across 2.75 Å (Te–Ta, the film's atom first); contacts within 1.17 times their covalent radii and 0.7 Å of both atoms' shortest: Te–Ta 6.4 per nm² at 2.75–3.09 Å", "structure": {"cell_A": [[4.767, 6.553, 0.0], [-14.302, 6.553, 0.0], [0.0, 0.0, 43.2]], "symbols": "Si Si Si Ta Ta Si Si Si Ta Si Si Si Ta Ta Si Si Si Ta Si Si Si Ta Ta Si Si Si Ta Si Si Si Ta Ta Si Si Si Ta Si Si Si Ta Ta Si Si Si Ta Si Si Si Ta Ta Si Si Si Ta Si Si Si Ta Ta Si Si Si Ta Si Si Si Ta Ta Si Si Si Ta Si Si Si Ta Ta Si Si Si Ta Si Si Si Ta Ta Si Si Si Ta Si Si Si Ta Ta Si Si Si Ta Si Si Si Ta Ta Si Si Si Ta Te Hf Hf Hf Te Te Hf Hf Hf Te Te Hf Hf Hf Te Te Hf Hf Hf Te Te Hf Hf Hf Te Te Hf Hf Hf Te Te Hf Hf Hf Te Te Hf Hf Hf Te Te Hf Hf Hf Te Te Hf Hf Hf Te Te Hf Hf Hf Te Te Hf Hf Hf Te Te Hf Hf Hf Te Te Hf Hf Hf Te Te Hf Hf Hf Te Te Hf Hf Hf Te Te Hf Hf Hf Te Te Hf Hf Hf Te", "substrate_atoms": 108, "positions_from_the_learned_potential_A": [[-6.13, 6.34, 7.4], [-8.16, 8.96, 7.4], [-9.54, 4.37, 7.83], [-8.4, 6.56, 8.56], [-5.9, 8.73, 8.56], [-7.15, 10.92, 9.18], [-8.26, 8.72, 9.99], [-6.04, 6.57, 9.99], [-9.54, 10.92, 10.6], [-8.3, 6.53, 11.26], [-6.01, 8.76, 11.26], [-7.15, 10.92, 11.87], [-5.96, 6.55, 12.64], [-8.34, 8.74, 12.64], [-9.53, 10.92, 13.37], [-5.9, 8.74, 14.03], [-8.4, 6.55, 14.03], [-7.15, 10.92, 14.66], [-5.91, 6.55, 15.33], [-8.4, 8.73, 15.33], [-9.52, 4.37, 15.95], [-8.34, 6.54, 16.7], [-5.98, 8.76, 16.69], [-7.15, 10.92, 17.44], [-8.42, 8.76, 18.03], [-5.96, 6.58, 18.01], [-9.44, 10.97, 18.66], [-1.36, 6.34, 7.4], [-3.39, 8.96, 7.4], [-4.77, 4.37, 7.83], [-3.64, 6.56, 8.56], [-1.13, 8.73, 8.56], [-7.15, 4.37, 9.18], [-3.49, 8.72, 9.99], [-1.27, 6.57, 9.99], [-4.77, 10.92, 10.6], [-3.53, 6.53, 11.26], [-1.24, 8.76, 11.26], [-7.15, 4.37, 11.87], [-1.19, 6.55, 12.64], [-3.58, 8.74, 12.64], [-9.53, 4.37, 13.37], [-1.13, 8.74, 14.04], [-3.64, 6.55, 14.03], [-7.15, 4.37, 14.66], [-1.13, 6.56, 15.34], [-3.62, 8.74, 15.33], [-4.78, 4.38, 15.98], [-3.56, 6.53, 16.69], [-1.23, 8.76, 16.72], [-7.16, 4.38, 17.64], [-3.68, 8.76, 17.96], [-1.1, 6.49, 17.94], [-4.85, 10.89, 18.66], [-10.9, 6.34, 7.4], [1.37, 2.4, 7.4], [-9.54, 10.92, 7.83], [-13.17, 6.56, 8.56], [-10.66, 8.73, 8.56], [2.38, 4.37, 9.18], [1.27, 2.17, 9.99], [-10.8, 6.57, 9.99], [-0.0, 4.37, 10.6], [-13.06, 6.53, 11.26], [-10.77, 8.76, 11.26], [2.38, 4.37, 11.87], [-10.73, 6.55, 12.64], [1.19, 2.18, 12.64], [-0.0, 4.37, 13.38], [-10.67, 8.74, 14.03], [-13.17, 6.55, 14.03], [2.38, 4.37, 14.66], [-10.67, 6.56, 15.33], [1.14, 2.18, 15.34], [-9.55, 10.93, 15.95], [-13.09, 6.54, 16.69], [-10.73, 8.76, 16.69], [2.4, 4.35, 17.63], [1.2, 2.16, 18.01], [-10.65, 6.54, 18.03], [-0.03, 4.25, 18.68], [3.4, 6.34, 7.4], [-3.39, 2.4, 7.4], [-0.0, 4.37, 7.83], [1.13, 6.56, 8.56], [-1.13, 2.18, 8.56], [-2.38, 4.37, 9.18], [-3.49, 2.17, 9.99], [3.5, 6.57, 9.99], [-4.77, 4.37, 10.6], [1.24, 6.53, 11.26], [-1.24, 2.2, 11.26], [-2.39, 4.37, 11.87], [3.58, 6.55, 12.64], [-3.58, 2.18, 12.64], [-4.77, 4.37, 13.38], [-1.13, 2.19, 14.03], [1.13, 6.55, 14.04], [-2.38, 4.37, 14.68], [3.62, 6.56, 15.33], [-3.64, 2.18, 15.34], [0.02, 4.36, 15.98], [1.23, 6.54, 16.73], [-1.21, 2.21, 16.69], [-2.38, 4.37, 17.63], [-3.67, 2.25, 17.94], [3.68, 6.54, 17.96], [-4.74, 4.5, 18.69], [-5.57, 8.73, 35.8], [-3.46, 10.19, 34.48], [-5.58, 8.74, 32.82], [-3.46, 10.2, 31.14], [-5.58, 8.74, 29.83], [-3.46, 10.19, 26.73], [-5.58, 8.74, 25.42], [-3.5, 10.23, 23.77], [-5.58, 8.72, 22.06], [-7.67, 7.25, 20.71], [-9.28, 9.46, 35.8], [-7.17, 10.92, 34.48], [-9.28, 9.46, 32.82], [-7.17, 10.92, 31.14], [-9.29, 9.47, 29.83], [-7.17, 10.92, 26.73], [-9.29, 9.47, 25.42], [-7.17, 10.92, 23.69], [-9.27, 9.44, 22.0], [-11.43, 8.03, 20.71], [1.31, 3.64, 35.8], [3.43, 5.1, 34.48], [1.31, 3.64, 32.82], [3.43, 5.1, 31.14], [1.31, 3.64, 29.83], [3.43, 5.1, 26.73], [1.31, 3.64, 25.42], [3.47, 5.06, 23.76], [1.27, 3.6, 22.08], [-0.84, 2.18, 20.67], [-2.4, 4.37, 35.8], [-0.28, 5.82, 34.48], [-2.4, 4.37, 32.82], [-0.28, 5.83, 31.14], [-2.4, 4.37, 29.83], [-0.28, 5.83, 26.73], [-2.4, 4.37, 25.42], [-0.27, 5.79, 23.78], [-2.4, 4.36, 22.08], [-4.56, 2.81, 20.88], [-6.1, 5.09, 35.8], [-3.99, 6.55, 34.48], [-6.11, 5.1, 32.82], [-3.99, 6.56, 31.14], [-6.11, 5.1, 29.83], [-3.99, 6.55, 26.73], [-6.11, 5.1, 25.42], [-4.0, 6.53, 23.73], [-6.07, 5.13, 22.09], [-3.35, 10.17, 20.87], [-9.81, 5.82, 35.8], [-7.7, 7.28, 34.48], [-9.81, 5.82, 32.82], [-7.7, 7.28, 31.14], [-9.82, 5.83, 29.83], [-7.7, 7.28, 26.73], [-9.82, 5.83, 25.42], [-7.71, 7.29, 23.72], [-9.82, 5.85, 22.0], [-7.16, 10.92, 20.63], [-13.52, 6.55, 35.8], [-11.4, 8.01, 34.48], [-13.52, 6.55, 32.82], [-11.41, 8.01, 31.14], [-13.52, 6.55, 29.83], [-11.41, 8.01, 26.73], [-13.52, 6.55, 25.42], [-11.39, 8.0, 23.72], [-13.52, 6.56, 22.06], [3.33, 5.11, 20.87], [1.84, 7.28, 35.8], [-0.81, 2.18, 34.48], [1.84, 7.28, 32.82], [-0.81, 2.19, 31.14], [1.84, 7.28, 29.83], [-0.81, 2.19, 26.73], [1.84, 7.28, 25.42], [-0.8, 2.21, 23.73], [1.88, 7.31, 22.18], [-0.24, 5.92, 20.88], [-1.87, 8.01, 35.8], [-4.52, 2.91, 34.48], [-1.87, 8.01, 32.82], [-4.52, 2.92, 31.14], [-1.87, 8.01, 29.83], [-4.52, 2.91, 26.73], [-1.87, 8.01, 25.42], [-4.52, 2.94, 23.78], [-1.91, 7.97, 22.19], [-3.95, 6.55, 20.68]], "relaxed_positions_A": [[-6.13, 6.34, 7.4], [-8.16, 8.96, 7.4], [-9.54, 4.37, 7.83], [-8.4, 6.56, 8.56], [-5.9, 8.73, 8.56], [-7.15, 10.92, 9.18], [-8.26, 8.72, 9.99], [-6.04, 6.57, 9.99], [-9.54, 10.92, 10.6], [-8.3, 6.53, 11.26], [-6.01, 8.76, 11.26], [-7.15, 10.92, 11.87], [-5.96, 6.55, 12.64], [-8.34, 8.74, 12.64], [-9.53, 10.92, 13.39], [-5.91, 8.73, 14.06], [-8.4, 6.56, 14.06], [-7.15, 10.92, 14.71], [-5.89, 6.53, 15.36], [-8.41, 8.74, 15.37], [-9.54, 4.37, 15.98], [-8.33, 6.52, 16.74], [-6.01, 8.74, 16.75], [-7.15, 10.92, 17.53], [-8.48, 8.75, 18.1], [-5.91, 6.53, 18.03], [-9.47, 10.94, 18.71], [-1.36, 6.34, 7.4], [-3.39, 8.96, 7.4], [-4.77, 4.37, 7.83], [-3.64, 6.56, 8.56], [-1.13, 8.73, 8.56], [-7.15, 4.37, 9.18], [-3.49, 8.72, 9.99], [-1.27, 6.57, 9.99], [-4.77, 10.92, 10.6], [-3.53, 6.53, 11.26], [-1.24, 8.76, 11.26], [-7.15, 4.37, 11.87], [-1.19, 6.55, 12.64], [-3.58, 8.74, 12.64], [-9.54, 4.37, 13.39], [-1.15, 8.74, 14.06], [-3.63, 6.55, 14.06], [-7.15, 4.37, 14.72], [-1.11, 6.55, 15.35], [-3.66, 8.75, 15.35], [-4.79, 4.37, 16.01], [-3.53, 6.53, 16.74], [-1.27, 8.75, 16.76], [-7.15, 4.39, 17.69], [-3.71, 8.79, 17.97], [-1.07, 6.46, 17.94], [-4.84, 10.9, 18.71], [-10.9, 6.34, 7.4], [1.37, 2.4, 7.4], [-9.54, 10.92, 7.83], [-13.17, 6.56, 8.56], [-10.66, 8.73, 8.56], [2.38, 4.37, 9.18], [1.27, 2.17, 9.99], [-10.8, 6.57, 9.99], [-0.0, 4.37, 10.6], [-13.06, 6.53, 11.26], [-10.77, 8.76, 11.26], [2.38, 4.37, 11.87], [-10.73, 6.55, 12.64], [1.19, 2.18, 12.64], [0.0, 4.37, 13.39], [-10.67, 8.73, 14.06], [-13.16, 6.56, 14.06], [2.39, 4.37, 14.72], [-10.66, 6.54, 15.37], [1.12, 2.2, 15.36], [-9.53, 10.92, 15.98], [-13.06, 6.55, 16.75], [-10.74, 8.77, 16.74], [2.38, 4.35, 17.69], [1.14, 2.21, 18.03], [-10.59, 6.54, 18.11], [-0.05, 4.27, 18.75], [3.4, 6.34, 7.4], [-3.39, 2.4, 7.4], [-0.0, 4.37, 7.83], [1.13, 6.56, 8.56], [-1.13, 2.18, 8.56], [-2.38, 4.37, 9.18], [-3.49, 2.17, 9.99], [3.5, 6.57, 9.99], [-4.77, 4.37, 10.6], [1.24, 6.53, 11.26], [-1.24, 2.2, 11.26], [-2.39, 4.37, 11.87], [3.58, 6.55, 12.64], [-3.58, 2.18, 12.64], [-4.77, 4.37, 13.39], [-1.14, 2.19, 14.06], [1.14, 6.55, 14.06], [-2.38, 4.37, 14.74], [3.66, 6.54, 15.35], [-3.66, 2.19, 15.35], [0.02, 4.37, 16.01], [1.26, 6.54, 16.76], [-1.24, 2.21, 16.73], [-2.38, 4.37, 17.68], [-3.7, 2.28, 17.94], [3.71, 6.5, 17.97], [-4.71, 4.46, 18.75], [-5.57, 8.73, 35.91], [-3.45, 10.19, 34.6], [-5.57, 8.73, 32.93], [-3.46, 10.19, 31.25], [-5.57, 8.73, 29.94], [-3.46, 10.19, 26.85], [-5.57, 8.73, 25.54], [-3.5, 10.23, 23.87], [-5.58, 8.71, 22.16], [-7.65, 7.27, 20.84], [-9.28, 9.46, 35.91], [-7.16, 10.91, 34.6], [-9.28, 9.46, 32.93], [-7.16, 10.92, 31.25], [-9.28, 9.46, 29.94], [-7.16, 10.92, 26.85], [-9.28, 9.46, 25.54], [-7.16, 10.92, 23.81], [-9.27, 9.43, 22.08], [-11.44, 8.01, 20.84], [1.32, 3.63, 35.91], [3.43, 5.09, 34.6], [1.31, 3.64, 32.93], [3.43, 5.09, 31.25], [1.31, 3.64, 29.94], [3.43, 5.09, 26.85], [1.31, 3.64, 25.54], [3.47, 5.05, 23.87], [1.28, 3.6, 22.17], [-0.86, 2.2, 20.79], [-2.39, 4.36, 35.91], [-0.28, 5.82, 34.6], [-2.39, 4.36, 32.93], [-0.28, 5.82, 31.25], [-2.4, 4.37, 29.94], [-0.28, 5.82, 26.85], [-2.4, 4.37, 25.54], [-0.27, 5.8, 23.88], [-2.4, 4.36, 22.14], [-4.55, 2.83, 20.96], [-6.1, 5.09, 35.91], [-3.98, 6.55, 34.6], [-6.1, 5.09, 32.93], [-3.98, 6.55, 31.25], [-6.1, 5.09, 29.94], [-3.98, 6.55, 26.85], [-6.1, 5.09, 25.54], [-3.98, 6.52, 23.85], [-6.07, 5.13, 22.17], [-3.39, 10.18, 20.95], [-9.81, 5.82, 35.91], [-7.69, 7.27, 34.6], [-9.81, 5.82, 32.93], [-7.69, 7.28, 31.25], [-9.81, 5.82, 29.94], [-7.69, 7.28, 26.85], [-9.81, 5.82, 25.54], [-7.71, 7.28, 23.85], [-9.82, 5.86, 22.08], [-7.16, 10.92, 20.74], [-13.51, 6.54, 35.91], [-11.4, 8.0, 34.6], [-13.52, 6.55, 32.93], [-11.4, 8.01, 31.25], [-13.52, 6.55, 29.94], [-11.4, 8.01, 26.85], [-13.52, 6.55, 25.54], [-11.39, 8.01, 23.85], [-13.52, 6.58, 22.16], [3.36, 5.1, 20.95], [1.85, 7.27, 35.91], [-0.8, 2.18, 34.6], [1.84, 7.28, 32.93], [-0.81, 2.18, 31.25], [1.84, 7.28, 29.94], [-0.81, 2.18, 26.85], [1.84, 7.28, 25.54], [-0.81, 2.21, 23.85], [1.88, 7.3, 22.25], [-0.24, 5.9, 20.96], [-1.86, 8.0, 35.91], [-4.51, 2.91, 34.6], [-1.86, 8.0, 32.93], [-4.51, 2.91, 31.25], [-1.87, 8.01, 29.94], [-4.51, 2.91, 26.85], [-1.87, 8.01, 25.54], [-4.52, 2.93, 23.88], [-1.9, 7.98, 22.25], [-3.93, 6.53, 20.8]], "largest_force_eV_per_A": 0.075}, "run_times": ["structure search with the learned potential PET-MAD and D3 (198 atoms): 233 s on 16 vCPUs (Intel Xeon).", "r²SCAN+rVV10 relaxation of a slab in our DFT code, 5 runs (90 to 198 atoms): 107 to 874 s each on 16 vCPUs (Intel Xeon).", "r²SCAN+rVV10 single point of a slab in our DFT code, 5 runs (90 to 198 atoms): 61 to 514 s each on 16 vCPUs (Intel Xeon)."]}